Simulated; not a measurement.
{"series": "addition to dangling bonds, as the crystal changes (reaction: SiCl₂(g) → SiCl₂*; face: (001)-2×1; cover of the other sites: H; site: the two atoms of one dimer)", "what_changes": "the crystal", "about": "These values are gathered from the members' own records, and the series may have further members that aren't given here. A pair of members is compared in the methods that have both. The methods disagree on it if two put it in opposite orders, each by more than any stated margin, and it's otherwise too close to tell if one is within that margin. Signs are counted likewise. A percentage is null where the mean size is within the margin. Agreement between methods doesn't show that they're right.", "quantities": [{"quantity": "the reaction energy, in eV", "methods_and_checks": [{"for": ["3C-SiC, at the two atoms of one dimer (bare Si and bare Si)"], "about": "Plane-wave PAW DFT on slabs in the DFT code, with no zero-point terms. A learned potential proposed the structures, r²SCAN+rVV10 converged them, and any other method is a single point on those. This sort of step missed our check against measurements. Against the measured activation energy of acetylene's sticking on Si(001), with zero-point terms added and the lowest of our mechanisms, r²SCAN+rVV10 was 0.50 eV too low (311% of its size). On the same structures the error was 0.48 eV (302%) in HSE06-D3(BJ), 0.41 eV (255%) in rev-vdW-DF2, 0.01 eV (6%) in RPBE. An apparent activation energy of sticking is only a rough measure of the saddle's energy from the gas. RPBE has no dispersion term, so can put a state that dispersion binds, as it does a large adsorbed molecule, far too high. The methods' agreement is therefore also counted without it."}, {"for": ["Ge, at the two atoms of one dimer (bare Ge and bare Ge)", "Si, at the two atoms of one dimer (bare Si and bare Si)"], "about": "Plane-wave PAW DFT on slabs in the DFT code, with no zero-point terms. A learned potential proposed the structures, r²SCAN+rVV10 converged them, and any other method is a single point on those. This sort of step missed our check against measurements. Against the measured activation energy of acetylene's sticking on Si(001), with zero-point terms added and the lowest of our mechanisms, r²SCAN+rVV10 was 0.50 eV too low (311% of its size). On the same structures the error was 0.48 eV (302%) in HSE06-D3(BJ), 0.41 eV (255%) in rev-vdW-DF2, 0.01 eV (6%) in RPBE. An apparent activation energy of sticking is only a rough measure of the saddle's energy from the gas. RPBE has no dispersion term, so can put a state that dispersion binds, as it does a large adsorbed molecule, far too high. The methods' agreement is therefore also counted without it. A value “on a cluster” is a hybrid's on the slab, corrected to the named method on a cluster that is cut from it, and so isn't independent of that hybrid's."}], "members": [{"member": "3C-SiC, at the two atoms of one dimer (bare Si and bare Si)", "r²SCAN+rVV10": -2.85, "HSE06-D3(BJ)": -3.06, "rev-vdW-DF2": -2.36, "RPBE": -1.69}, {"member": "Ge, at the two atoms of one dimer (bare Ge and bare Ge)", "r²SCAN+rVV10": -2.4, "HSE06-D3(BJ)": -2.42, "rev-vdW-DF2": -1.8, "RPBE": -1.27, "ωB97M-V on a cluster": -2.07}, {"member": "Si, at the two atoms of one dimer (bare Si and bare Si)", "note": "Its own record lists a doubt. In its adsorbed state a bond of the gas is already over 20% longer.", "r²SCAN+rVV10": -2.84, "CCSD(T) on a cluster": -2.63, "HSE06-D3(BJ)": -2.86, "rev-vdW-DF2": -2.38, "RPBE": -1.85, "ωB97M-V on a cluster": -2.49}], "agreement": {"margin": 0.03, "all methods but RPBE and ωB97M-V on a cluster and CCSD(T) on a cluster": {"on_each_member's_sign": {"agree": 3, "disagree": 0}, "on_each_pair's_order": {"agree": 2, "disagree": 0, "too_close_to_tell": 1}}, "all methods": {"on_each_member's_sign": {"agree": 3, "disagree": 0}, "on_each_pair's_order": {"agree": 2, "disagree": 1}}, "HSE06-D3(BJ) against r²SCAN+rVV10": {"on_each_member's_sign": {"agree": 3, "disagree": 0}, "on_each_pair's_order": {"agree": 2, "disagree": 0, "too_close_to_tell": 1}, "mean_difference": -0.0833, "mean_absolute_difference_as_percent_of_the_mean_size": 3.1, "mean_absolute_difference_in_changes_between_members_as_percent_of_their_mean_size": 42.2}, "rev-vdW-DF2 against r²SCAN+rVV10": {"on_each_member's_sign": {"agree": 3, "disagree": 0}, "on_each_pair's_order": {"agree": 2, "disagree": 0, "too_close_to_tell": 1}, "mean_difference": 0.517, "mean_absolute_difference_as_percent_of_the_mean_size": 19.2, "mean_absolute_difference_in_changes_between_members_as_percent_of_their_mean_size": 31.1}, "RPBE against r²SCAN+rVV10": {"on_each_member's_sign": {"agree": 3, "disagree": 0}, "on_each_pair's_order": {"agree": 2, "disagree": 0, "too_close_to_tell": 1}, "mean_difference": 1.09, "mean_absolute_difference_as_percent_of_the_mean_size": 40.5, "mean_absolute_difference_in_changes_between_members_as_percent_of_their_mean_size": 37.8}, "ωB97M-V on a cluster against r²SCAN+rVV10": {"on_each_member's_sign": {"agree": 2, "disagree": 0}, "on_each_pair's_order": {"agree": 1, "disagree": 0}, "mean_difference": 0.34, "mean_absolute_difference_as_percent_of_the_mean_size": 13.0, "mean_absolute_difference_in_changes_between_members_as_percent_of_their_mean_size": 4.5}}}]}